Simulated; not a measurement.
{"formula": "MgIn6Ga2", "space_group": "Immm", "property": "orbital make-up of the electronic states", "method": {"name": "r²SCAN, with Löwdin's projections of the states", "program": "our DFT code", "known_error": "In our tests on 61 crystals, our DFT code and VASP agreed within 0.05 eV on a centre and 1 point on a share nine times in ten, but another choice of orbitals often changes a share by 10 to 60% of itself, and typically moves a centre by 0.1 eV, or by 0.3 for an early metal's d and 0.7 for a metal's p."}, "notes": ["Our DFT code projects the states on free atoms' orbitals, made orthogonal by Löwdin's method, and our own script averages over energy, so counts and shares are approximate.", "A shell's centre is the mean energy of the middle 80% of its filled states, over all its element's atoms, and its marks are the means around their 10% and 90% points. Its count includes its share of the bonds, so a formally empty shell has one too.", "Energies are from the Fermi level, and states are counted down to −17 eV. A shell may have gaps between its marks, so its centre is a mean and needn't be a level. Weight in a distant band can pull a mark far out, and the centre too.", "Densities of states are of both spins, and are converged to about 5%, except beside narrow peaks and in dips. Those at the Fermi level are averaged over about 0.1 eV, so beside a steep edge they take in its tail.", "The rest of the states lies in shells that aren't named, such as most elements' outer s, or in no orbital, as between the atoms. Most metals' empty p shells aren't projected on, so their neighbours' counts and shares take in part of that weight.", "These states are calculated without spin–orbit coupling, which would split In 5p."], "caution": "The crystal's structure or ground state is in some doubt; see the notes after the results.", "structure": {"cell": {"a": 3.105, "b": 10.904, "c": 12.912}, "sites": [["Mg", "2a", 0, 0, 0], ["In", "4h", 0, 0.1626, 0.5], ["In", "8l", 0, 0.3488, 0.3232], ["Ga", "4j", 0.5, 0, 0.3605]], "relaxed_in": "r²SCAN", "starting_structure": "a calculated one from the Alexandria database"}, "values": {"filled_shells": {"In 5s": {"electrons_per_atom": 1.2, "centre_eV": -4.98, "lower_mark_eV": -8.6, "upper_mark_eV": -1.2}, "In 5p": {"electrons_per_atom": 1.9, "centre_eV": -3.33, "lower_mark_eV": -7.8, "upper_mark_eV": -0.5}, "Ga 4s": {"electrons_per_atom": 1.3, "centre_eV": -5.47, "lower_mark_eV": -9.3, "upper_mark_eV": -1.6}, "Ga 4p": {"electrons_per_atom": 1.9, "centre_eV": -3.47, "lower_mark_eV": -8.1, "upper_mark_eV": -0.5}}, "states_at_the_fermi_level_per_eV_per_atom": 0.37, "mean_states_per_eV_per_atom_in_ranges_from_the_fermi_level": {"−1.5 to 0 eV": 0.44, "−0.3 to 0 eV": 0.44, "0 to 0.3 eV": 0.37, "0 to 1.5 eV": 0.41}, "shares_at_the_fermi_level_percent": {"In 5p": 56, "Ga 4p": 17, "In 5s": 16, "Ga 4s": 4, "the rest": 7}, "states_at_the_fermi_level_per_eV_per_atom_of_its_element": {"In 5s": 0.091, "In 5p": 0.31, "Ga 4s": 0.067, "Ga 4p": 0.28}}, "ground_state": {"method": "r²SCAN", "program": "our DFT code", "energy_above_hull_meV_per_atom": 85, "magnetic_order": "none"}, "notes_on_the_results": {"notes": ["Within 1.5 eV of the Fermi level the density of states, per eV and atom and averaged over about 0.1 eV, is highest (0.50) at −1.40 eV. Within 1.5 eV of the Fermi level it is lowest (0.36) at +0.10 eV.", "The remaining notes are on the crystal's structure and ground state.", "The crystal's relaxation moved far from the starting structure."]}, "run_times": {"this_property": ["Our DFT code, r²SCAN single point with density of states (9 atoms, 12×12×12 k-mesh, 22×22×22 k-mesh for the density of states): 2.0 min on 16 vCPUs (AMD EPYC)."]}}